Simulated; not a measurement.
{"property": "binding of a point defect to a dislocation", "host": "SiC", "host_structure": "4H", "dislocation": "basal 90° Shockley partial", "burgers_vector": "1/3⟨1-100⟩, 1.78 Å long", "line": "⟨11-20⟩", "glide_plane": "(0001)", "core": "Si core", "form": "glide set, with the single-period reconstruction, which in r²SCAN lies 0.08 eV/Å above the lowest form found", "defect": "Fe in place of Si", "series": ["Substitutes for Si, and its vacancy, at the basal 90° Shockley partial (Si core; single period) in 4H-SiC, by defect", "Fe in place of Si at the dislocations of 4H-SiC, by dislocation"], "definition": "The defect's energy in the perfect crystal less that at its best place found at the core, each over the same cell without it, so that a positive value means attraction. The defect is defined by the atoms added and removed, and may take any shape. The main value has the Fermi level at the middle of each method's own gap, and on each side the charge that HSE06 makes stable there, among those found. The cores' own bands keep their filling.", "cell": "A periodic cell of 896 atoms, 12.3 Å long along the line, has two straight dislocations of opposite sign, joined by a ribbon of single Shockley stacking fault. Each lies 19 Å from the nearest other, and the cell was strained to cancel its mean stress, except along the line. The two cores are chemically unlike. One dislocation takes the defect.", "method": "Plane-wave PAW DFT in our DFT code, at 0 K, with no vibrations or spin–orbit coupling. Every run has a cutoff of 330 eV (the middle of its fade, and below the program's default for many elements) and Gaussian smearing of 0.01 eV. r²SCAN relaxed the structures, at its own lattice. The values in HSE06 and a dielectric-dependent r²SCAN hybrid (15.1% exact exchange, which is 1/ε∞ in r²SCAN) are single points on those. Each supercell's energy follows our DFT code's search for lower electronic states, magnetic ones included. The reference is a perfect supercell of 896 atoms with the same length along the line. Forces are under 0.02 eV/Å, at the k-point (¼, ¼, ¼). Charged cells have Kumagai and Oba's correction, with r²SCAN's static permittivity (a mean of 10.0), and the two cells are aligned by the potential at the atoms farthest from the cores. A charge counts only where our own test finds its carriers bound to the defect, and not spread through the cell or along a core. A carrier that only a hybrid's own relaxation would trap is missed.", "search": "At the core the learned potential PET-OMat made 57 relaxations, from unlike sites and from random leaps. At each charge of the main search another learned potential relaxed 34 starts. DFT relaxed 16 structures: the lowest of those and some sites picked for their strain or bonding, and at other charges its own lowest and some with a bond opened. The perfect crystal was searched likewise, with 10 in DFT. Each hybrid that ran at that charge takes the lower of the two, which in HSE06 is that structure. At the charge +1 in the perfect crystal, HSE06 was also run on a structure of higher spin (4 C at 1.93 Å), which in r²SCAN has 3 μB and lies 0.10 eV above the best. Each hybrid that ran at that charge takes the lower of the two, which in HSE06 is that structure.", "known_errors": "This kind of calculation missed its small check against measurements. In Si, r²SCAN binds neutral O 44% and neutral B 90% more strongly than measured, and neutral Au 53% more weakly, though measurements average over sites. A weaker check of sites, mostly against images of nitride alloys, passed with 9 of 10: in eight cases in GaN, AlN and diamond (four from one experiment) r²SCAN puts the solute on the observed side of the core, as its size alone would, and in GaN it picks the dislocation that gathers more Al, but not the one that gathers more Mg. Binding energies in other hosts, and the charge levels, are unchecked. In 15 repeats, a cell with 1.8 times the atoms changed r²SCAN's binding by 0.025 eV (3%) on average, and by up to 0.08 eV (20%) for a charged dopant in GaAs. In 5, a longer line changed it by 0.016 eV (1%) on average. In 29 random cases, two searches from different seeds, one twice as wide and neither with exchanges of atoms, gave main values within 0.05 eV in 25. For a vacancy and an interstitial in SiC they differed by 0.6 and 0.7 eV (19 and 66%). In 6 cases the energy at some charge differed by over 0.1 eV, so the other charges and the levels are less sure. On 67 bindings in 14 semiconductors, r²SCAN in VASP differed by 0.024 eV (2%) on average, and at most by 0.18 eV (43%), for Cu in InP. That leaves out five in which VASP ended in another spin state, and those in which it gave no value. In 58 tests of r²SCAN, PBEsol and RPBE on small cells, these settings gave forces within 0.5% of those at 600 eV with the default cores.", "charge": {"at_the_core": 0, "in_the_perfect_crystal": -1}, "binding_energy_eV": {"r²SCAN": 1.58, "HSE06": 1.5, "dielectric-dependent r²SCAN hybrid": 1.44}, "by_charge": {"+2": {"r²SCAN at the core": "3 C at 1.91–1.93 Å, 2.0 μB", "r²SCAN in the perfect crystal": "4 C at 1.88–1.89 Å, 2.0 μB, and metastable, as freeing carriers to a band gains 0.06 eV"}, "+1": {"r²SCAN at the core": "3 C at 1.88–1.94 Å, 3.0 μB", "r²SCAN in the perfect crystal": "4 C at 1.88–1.89 Å, 1.0 μB", "binding_eV": {"r²SCAN": 2.3, "HSE06": 2.63}}, "0": {"r²SCAN at the core": "3 C + 1 Si at 1.92–2.44 Å, 4.0 μB", "binding_eV": {"r²SCAN": 2.04, "HSE06": 2.19}}, "−1": {"r²SCAN at the core": "3 C + 1 Si at 1.91–2.36 Å, 3.0 μB", "r²SCAN in the perfect crystal": "4 C at 2.00 Å, 5.0 μB", "binding_eV": {"r²SCAN": 1.32, "HSE06": 1.18}}, "−2": {"r²SCAN at the core": "3 C at 1.94–2.00 Å, 4.0 μB, but not stable while the clean core is neutral, so the core itself may hold these carriers", "r²SCAN in the perfect crystal": "4 C at 2.02–2.03 Å, 4.0 μB"}}, "charge_levels": {"about": "Transitions between the charges that count, in eV above the perfect crystal's valence edge, so with no shallow, hydrogen-like ones. HSE06 has only the charges that r²SCAN makes stable, or nearly so, in or near its gap, at the core or in the crystal. The core's are given only within the window in which the clean core stays neutral, as judged by the clean array's bands and by opening a bond to trap two carriers.", "r²SCAN": {"crystal's_gap": 2.61, "in_the_perfect_crystal": {"+1/0": 0.52, "0/−1": 0.84}, "window": [0.51, 2.07], "at_the_core": {"+1/0": 0.78, "0/−1": 1.56}, "binding_eV_with_the_Fermi_level_at_the_window's_ends": [2.3, 1.32]}, "HSE06": {"crystal's_gap": 3.14, "in_the_perfect_crystal": {"+2/+1": 0.03, "+1/0": 0.46, "0/−1": 0.88, "−1/−2": 2.86}, "window": [0.76, 2.61], "at_the_core": {"+2/+1": 0.87, "+1/0": 0.89, "0/−1": 1.89}, "binding_eV_with_the_Fermi_level_at_the_window's_ends": [2.44, 1.18]}}, "by_place": {"about": "r²SCAN's binding at each unlike place that it relaxed, with the charge 0 there and in the perfect crystal. The crystal has hexagonal and cubic sites, and the reference is the lower, so a place of the other sort includes their difference.", "columns": ["x from the core's middle (Å)", "y", "the clean site's volume (% over the crystal's)", "nearest atoms", "binding (eV)"], "rows": [[-1.1, 0.7, 13.2, "3 C + 1 Si at 1.92–2.44 Å", 2.04], [1.0, 0.7, 10.5, "3 C at 1.92–2.00 Å", 2.01], [-2.2, 3.2, -5.6, "4 C at 1.93–1.95 Å"], [-6.7, 10.6, 0.3, "4 C at 1.95–1.96 Å", -0.01, "between the dislocations"]]}, "structures_in_r²SCAN": {"about": "Of the main states. Atoms are given in Å from the guest, with z along the line, and at the core y normal to (0001). The crystal's nearest neighbours are 1.89 Å apart. A Löwdin charge depends on its basis, and suits only a comparison of the two places.", "clean_core": {"period_ang": 3.08, "in_6.16_ang_of_line": {"rings_of_3_4_5_or_7_atoms": {"5": 2, "7": 6}, "atoms_without_their_four_usual_neighbours": {"Si bonded to 3 C and 1 Si": 4}}, "shortest_and_longest_bonds_ang": {"Si–C": [1.84, 2.02], "Si–Si": [2.39, 2.39]}, "least_and_greatest_bond_angle_deg": [95, 134]}, "at_the_core": {"ang_from_the_core's_middle": 1.3, "side": "the extra half-plane's (compressed)", "clean_site's_Voronoi_volume_percent_over_the_crystal's": 13.2, "clean_site's_neighbours": {"C": 3, "Si": 1}, "electron's_potential_energy_at_the_clean_site_over_the_far_atoms'_eV": 0.25, "nearest_atoms": "3 C + 1 Si at 1.92–2.44 Å", "ang_off_its_site": 0.11, "host_atoms_that_moved_over_0.3_bonds": 0, "Lowdin_charge_e": 1.16, "moment_added_to_the_cell_muB": 4.0, "guest's_Hirshfeld_moment_muB": 3.12, "atoms": ["Fe 0.00 0.00 0.00", "C -0.68 -0.76 1.62", "C -0.23 1.93 -0.19", "C -0.90 -0.78 -1.61", "Si 2.15 0.07 1.15", "C 2.78 -0.69 -0.43", "Si 2.09 0.06 -2.05", "Si -2.55 -0.12 1.43", "Si 1.49 2.52 -0.27", "Si -0.42 -2.61 1.41", "Si -1.08 2.46 1.36", "Si -0.11 0.03 -3.03", "Si -2.63 -0.14 -1.64", "Si -0.48 -2.58 -1.69", "Si -0.03 0.04 3.20", "Si -1.11 2.47 -1.71", "C 2.32 1.91 1.28"]}, "in_the_perfect_crystal": {"nearest_atoms": "4 C at 2.00 Å", "ang_off_its_site": 0.0, "host_atoms_that_moved_over_0.3_bonds": 0, "Lowdin_charge_e": 1.37, "moment_added_to_the_cell_muB": 5.0, "guest's_Hirshfeld_moment_muB": 3.66, "charge_correction_eV": 0.07, "atoms": ["Fe 0.00 0.00 0.00", "C -0.95 -0.67 1.63", "C -0.94 -0.67 -1.63", "C 1.89 -0.67 0.00", "C 0.00 2.00 0.00", "Si -0.01 -0.01 3.07", "Si -0.01 -0.01 -3.08", "Si 2.67 -0.01 1.53", "Si 2.67 -0.01 -1.53", "Si -2.66 -0.01 -1.55", "Si -2.66 -0.01 1.55", "Si 1.78 -2.51 0.00", "Si 1.77 2.52 0.00", "Si -0.89 -2.51 -1.55", "Si -0.89 -2.51 1.55", "Si -0.89 2.52 1.53", "Si -0.89 2.52 -1.53"]}}, "run_times": ["r²SCAN relaxation of the host alone in the dipole's cell, with a search for lower electronic states, in our DFT code (896 atoms): 529 s on 32 vCPUs (AMD EPYC).", "a search of a defect's sites and shapes, with the learned potential PET-OMat, 2 runs (896 atoms): 265 to 282 s each on 16 vCPUs (AMD EPYC).", "r²SCAN relaxation of the defect in the dipole's cell, with a search for lower electronic states, in our DFT code, 16 runs (896 atoms): 74 to 157 s each on one H100.", "relaxations with a learned potential, and not DFT, 10 runs (896 atoms): 7 to 20 s each on one shared H100.", "r²SCAN relaxation of the host after the guest has left, in the dipole's cell, with a search for lower electronic states, in our DFT code (896 atoms): 33 s on one H100.", "HSE06 single point of the defect in the dipole's cell, with a search for lower electronic states, in our DFT code, 6 runs (896 atoms): 125 to 375 s each on one H100.", "HSE06 single point of the host alone in the dipole's cell, with a search for lower electronic states, in our DFT code (896 atoms): 61 s on one H200.", "r²SCAN relaxation of carriers that the clean core traps, in the dipole's cell, with a search for lower electronic states, in our DFT code, 2 runs (896 atoms): 951 to 1,239 s each on 32 vCPUs (AMD EPYC).", "HSE06 single point of carriers that the clean core traps, in the dipole's cell, with a search for lower electronic states, in our DFT code (896 atoms): 58 s on one H100.", "dielectric-dependent r²SCAN hybrid single point of the defect in the dipole's cell, with a search for lower electronic states, in our DFT code (896 atoms): 328 s on one H100.", "dielectric-dependent r²SCAN hybrid single point of the host alone in the dipole's cell, with a search for lower electronic states, in our DFT code (896 atoms): 83 s on one H100.", "r²SCAN relaxation of the host alone in the perfect supercell, with a search for lower electronic states, in our DFT code (896 atoms): 455 s on 32 vCPUs (AMD EPYC).", "r²SCAN relaxation of the defect in the perfect supercell, with a search for lower electronic states, in our DFT code, 10 runs (896 atoms): 64 to 241 s each on one H100.", "HSE06 single point of the defect in the perfect supercell, with a search for lower electronic states, in our DFT code, 6 runs (896 atoms): 127 to 585 s each on one H100.", "HSE06 single point of the host alone in the perfect supercell, with a search for lower electronic states, in our DFT code (896 atoms): 61 s on one H200.", "dielectric-dependent r²SCAN hybrid single point of the defect in the perfect supercell, with a search for lower electronic states, in our DFT code (896 atoms): 204 s on one H100.", "dielectric-dependent r²SCAN hybrid single point of the host alone in the perfect supercell, with a search for lower electronic states, in our DFT code (896 atoms): 88 s on one H100."]}